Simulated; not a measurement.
{"formula": "YbIn2O(BO3)2", "space_group": "C2", "property": "band gap", "method": {"name": "HSE06, without phonons or spin–orbit coupling", "program": "dft", "known_error": "In our tests HSE06 left no gap in two magnets that are measured to have one of about 1 eV or more."}, "notes": ["The calculation keeps the crystal's symmetry, so it could miss a gap that needs orbitals or charges to order, or atoms to pair.", "The remaining notes are on the crystal's structure and ground state.", "r²SCAN binds trivalent Yb too weakly, by about 0.6 eV for each Yb atom beyond its usual error, and divalent YbCl₂ by 0.4, in our tests against measurement. It also puts Yb's filled 4f levels too high, which narrows the gap of a compound of divalent Yb or closes it.", "r²SCAN can give a metal moments that are too large, or that the real one lacks, and can choose the wrong order."], "caution": "The crystal's structure or ground state is in some doubt; see the notes after the results.", "values": {"band_gap_eV": 0.0, "sizes_of_the_largest_moments_within_atomic_spheres_μB": {"Yb": 0.39}}, "structure": {"cell": {"a": 8.394, "b": 4.93, "c": 9.333, "beta": 115.41}, "sites": [["Yb", "2a", 0, 0, 0], ["In", "4c", 0.0137, 0.4729, 0.6981], ["B", "4c", 0.2238, 0.9874, 0.8218], ["O", "2b", 0, 0.3025, 0.5], ["O", "4c", 0.0657, 0.862, 0.7921], ["O", "4c", 0.14, 0.3431, 0.1848], ["O", "4c", 0.2394, 0.2562, 0.8667]], "relaxed_in": "r²SCAN", "starting_structure": "a calculated one from the Alexandria database"}, "ground_state": {"method": "r²SCAN", "program": "dft", "energy_above_hull_meV_per_atom": 190, "band_gap_eV": 0.0, "band_gap_with_spin_orbit_eV": 0.0, "magnetic_order": "ferromagnetic", "kind_of_order_is_decided_in_this_method": false}, "notes_on_the_results": {"notes": ["Neither spin has a gap at the Fermi level in HSE06.", "The remaining notes are on the crystal's structure and ground state.", "The crystal's relaxation moved far from the starting structure.", "The crystal's relaxation began in space group R32 with 12 atoms in the primitive cell, and didn't keep that symmetry.", "The magnetic order is undecided, since the lowest states are too close to rank with confidence.", "With an open 4f shell on Yb, the crystal may really have a gap: in our tests r²SCAN left none in NaYbS₂, to which HSE06 gave 2.2 eV."]}, "run_times": {"this_property": ["HSE06 single point with band energies (12 atoms, 108 k-points, bands at 7 k-points, spin-polarised): 39 min on 16 vCPUs (Intel Xeon)."]}}